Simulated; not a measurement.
{"formula": "MnSnO3", "space_group": "Pnma", "property": "Mössbauer parameters", "of": {"nucleus": "119Sn"}, "method": {"name": "r²SCAN", "program": "dft", "known_error": "In our tests its isomer shifts missed 27 measured ones by 0.12 mm/s on average, and its splittings were typically a quarter off, and too large for tin(II)."}, "notes": ["The parameters are for atoms at rest. Velocities are for the γ ray of 23.87 keV. They are calculated without the U, on the structure and in the magnetic order that r²SCAN+U gave. The splitting has the sign of eQVzz, for the excited level's tabulated quadrupole moment Q of −132 mb (Stone, IAEA, INDC(NDS)-0833, 2021).", "The hyperfine field rests on the calculated magnetic order, leaves out its orbital and dipolar parts, and isn't given as a value. At Sb in Pd₂MnSb it was 15% too large (Phys. Rev. C 13, OSTI 7362589).", "The isomer shift is against CaSnO₃ or SnO₂, from the density at the nucleus by a straight line that is fitted to the measured shifts of 27 sites. How well it ranks similar crystals hasn't been tested.", "Spin–orbit coupling is left out, which can move the gradients at and beside Sn. In our tests it moved some heavy elements' by next to nothing, and Bi's in Bi₂Se₃ by over half.", "The gradients are those of the magnetic state, whose order, uneven filling of the orbitals or slight distortion can give a site a gradient or an asymmetry that the structure's symmetry forbids.", "The remaining notes are on the crystal's structure and ground state.", "In our tests on oxides of divalent Mn or Ni, the gap in r²SCAN with a U was mostly too narrow, by up to 1.8 eV.", "r²SCAN+U can choose the wrong magnetic order, or give one to a crystal that really has none."], "caution": "The crystal's structure or ground state is in some doubt; see the notes after the results.", "structure": {"cell": {"a": 5.494, "b": 7.812, "c": 5.354}, "sites": [["Mn", "4c", 0.0452, 0.25, 0.4924], ["Sn", "4a", 0, 0, 0], ["O", "4c", 0.4326, 0.25, 0.6255], ["O", "8d", 0.1858, 0.5669, 0.6811]], "relaxed_in": "r²SCAN+U (U = 1.7 eV on Mn)", "starting_structure": "a calculated one from the Open Quantum Materials Database"}, "values": {"sites": {"Sn": {"isomer_shift_mm_per_s": 0.11, "quadrupole_splitting_mm_per_s": -0.42, "Vzz_1e21_V_per_m2": 4.99, "asymmetry": 0.22, "Vzz_axis": "at 76° to its shortest bond (to O)", "contact_hyperfine_field_T": null}}}, "ground_state": {"method": "r²SCAN+U", "program": "dft", "energy_above_hull_meV_per_atom": 28, "magnetic_order": "antiferromagnetic"}, "notes_on_the_results": {"notes": ["At Sn the calculation gives a contact hyperfine field of size 0.1 T.", "By Löwdin's projections, Sn's valence shell holds 0.83 s and 1.54 p electrons, of which the p orbital along the axis of Vzz holds 0.50 electrons, and the two across it 0.52 each on average. These counts move charge from anions to cations, so they compare only between sites with like neighbours, and to about 0.03 electron. In our tests an imbalance of under 0.2 electron followed the gradient poorly. In a few test crystals an s electron was worth about +3.6 mm/s of shift, and a p electron −0.4.", "The remaining notes are on the crystal's structure and ground state.", "Another structure of this formula, a measured one (COD 1004021) in space group R-3, lies 26 meV per atom below the crystal."]}, "run_times": {"this_property": ["r²SCAN single point (20 atoms, 36 k-points, spin-polarised): 13 s on 4 vCPUs (AMD EPYC).", "r²SCAN single point (20 atoms, 180 k-points, spin-polarised): 14 s on 16 vCPUs (AMD EPYC).", "r²SCAN single point with electric field gradients (20 atoms, 180 k-points, spin-polarised): 28 s on 16 vCPUs (AMD EPYC).", "r²SCAN single point (20 atoms, 180 k-points, spin-polarised): 32 s on 16 vCPUs (AMD EPYC).", "Together these used 21 vCPU-minutes."]}}